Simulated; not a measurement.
{"formula": "In2Te3", "space_group": "I4_1md", "property": "doping limits", "method": {"name": "r²SCAN+rVV10 supercells of the charged native defects, at one k-point, corrected for their size, and set against HSE06's band edges", "program": "VASP 6.6.1, with our DFT code for the band edges and the permittivity, and pydefect 0.10.1 for the correction", "known_error": "Where two crystals' limits differed by 0.75 eV or more, the one with the lower value had reached the higher measured carrier density in 26 of 26 p-type pairs, mostly against three oxides, and 36 of 47 n-type ones, and in wide gaps the limits can be too hopeful by 0.7 eV or more."}, "notes": ["The limits are from vacancies of In and Te; interstitial In and Te; the antisites Te on In and In on Te. Net charges are in brackets, with any spin. With its electrons paired, each is taken at its usual charges, or, if it has none, at growing charges of both signs, up to one that is too great for it, and beyond 4 only as far as its ions' full charges lead. Unpaired electrons are tried where one of those states has a level for them. A listed state needn't be the defect's stable one anywhere in the gap, and at a high charge may include carriers that the host traps beside it. The supercell has 50 atoms, and its images lie 12.4 Å apart. There, at one mean-value k-point, away from Γ, VASP relaxed 44 defect structures with PBEsol, and then, with r²SCAN+rVV10, each defect's best at each charge that it held. A relaxation stops, often at its first step in the second functional, once it is predicted to gain under 4 meV more in the first or 8 meV in the second, and that gain is counted. One that runs out of steps may have up to 50 meV left. The size correction (after Kumagai and Oba) uses a static permittivity of 8.1 to 9.8 by axis.", "A limit is the Fermi level at which the first of these native defects costs nothing, and says nothing of whether a dopant dissolves or is shallow.", "The remaining notes are on the crystal's structure and ground state.", "The gap in r²SCAN+rVV10 is typically 20 to 30% too narrow, by our tests.", "With spin–orbit coupling a gap in r²SCAN+rVV10 is usually too narrow, so it needn't be nearer the real one than the gap without."], "caution": "The crystal's structure or ground state is in some doubt; see the notes after the results.", "values": {"host_band_gap_eV": 1.92, "p_type_limit_above_valence_band_eV": null, "n_type_limit_below_conduction_band_eV": 0.32, "growth_for_these_limits": "the only one that competing phases leave"}, "structure": {"cell": {"a": 8.071, "c": 12.424}, "sites": [["In", "8b", 0, 0.2342, 0], ["Te", "4a", 0, 0, 0.6119], ["Te", "8b", 0, 0.2385, 0.2251]], "relaxed_in": "r²SCAN+rVV10", "starting_structure": "a calculated one from the Alexandria database"}, "ground_state": {"method": "r²SCAN+rVV10", "program": "our DFT code", "energy_above_hull_meV_per_atom": 39, "magnetic_order": "none"}, "notes_on_the_results": {"notes": ["Aligned by the mean electrostatic potential, HSE06's valence-band top lies 0.21 eV below r²SCAN+rVV10's, and its conduction-band bottom 0.22 eV above r²SCAN+rVV10's, whose gap is 1.48 eV with the supercell's settings. These values leave out spin–orbit coupling, which narrows the ground state's gap by 0.21 eV. The chemical potentials are bounded by the crystal's competing phases, calculated in our DFT code with r²SCAN+rVV10 at 0 K. Any lower form of its own formula is ignored. These energies put the crystal 33 meV per atom above its competing phases of other formulas, so it is taken as level with them, which narrows the chemical potentials' range or fixes them.", "p-type limit: not settled, since the whole cell rearranged around one form of In on Te (3+), which might pin first. The structures that did settle put it at −0.15 eV or more, counted from the valence-band top into the gap. Only with the Fermi level at that value would interstitial In (3+) and interstitial In (2+, spin 1/2) cost nothing. This is with chemical potentials, counted from the elements at 0 K, of −0.96 eV for In and −0.05 eV for Te, in equilibrium with solid In₇Te₁₀ from the Materials Project and solid In₂Te₅ (structure by analogy). The limit depends on how stable solid In₂Te₅ really is, for which only a predicted structure was used.", "In that growth, with the Fermi level at the valence-band top, the formation energies, in the order in which the donors would pin it, are 0.45 eV for interstitial In (3+), 0.31 eV for interstitial In (2+, spin 1/2), 0.31 eV for interstitial In (+), 1.08 eV for the Te vacancy (2+), 2.56 eV for In on Te (3+), 0.95 eV for Te on In (+) and 1.62 eV for In on Te (+). Where a defect costs more at a greater charge, by these energies it never takes that charge with the Fermi level in the gap. For a lower form of In on Te (+) and In on Te (5+) there is only a rough estimate from PBEsol, by which each would pin the Fermi level later. Interstitial In (3+) has 5 Te at 2.95 to 3.10 Å, and 2 Te atoms have moved 1.0 Å towards it.", "n-type limit: 0.32 eV, counted from the conduction-band bottom into the gap. With the Fermi level there, the In vacancy (3−) costs nothing. This is in the same growth. The limit depends on how stable solid In₂Te₅ really is, for which only a predicted structure was used.", "In that growth, with the Fermi level at the conduction-band bottom, the formation energies, in the order in which the acceptors would pin it, are −0.96 eV for the In vacancy (3−), −0.54 eV for interstitial Te (2−), −0.18 eV for the In vacancy (2−, spin 1/2), 0.03 eV for interstitial Te (−, spin 1/2), 0.39 eV for the Te vacancy (2−), 1.25 eV for In on Te (3−), 0.86 eV for the Te vacancy (−, spin 1/2) and 1.46 eV for In on Te (−). For a lower form of In on Te (3−) there is only a rough estimate from PBEsol, by which it would pin the Fermi level later. Around the In vacancy (3−), one In atom nearby moves 1.4 Å towards the site, and then has 4 Te at 2.77 to 2.87 Å.", "Te on In (3+), Te on In (2+) and In on Te (2+) are left out, since each doesn't hold that charge here, and takes electrons from the valence band or from distant atoms. In on Te (2−) is left out, since it doesn't hold that charge here, and gives electrons to the conduction band or to distant atoms. Whether a defect holds a charge was tested only in PBEsol or r²SCAN, so a state that is left out might be held with the Fermi level between r²SCAN's band edge and HSE06's.", "The remaining notes are on the crystal's structure and ground state.", "The crystal lies 39 meV per atom above another structure of this formula, one from our own calculations in space group Cc."]}, "run_times": {"this_property": ["Our DFT code, r²SCAN single point, 2 runs (10 atoms): 11 s (3×3×3 k-mesh) and 19 s (5×5×5 k-mesh) on 4 vCPUs (AMD EPYC).", "Our DFT code, r²SCAN single point with band energies, 2 runs (10 atoms, 3×3×3 k-mesh): 14 s (bands at 8 k-points) and 30 s (bands at 37 k-points) on 4 vCPUs (AMD EPYC).", "Our DFT code, HSE06 single point with band energies (10 atoms, 3×3×3 k-mesh, bands at 1 k-point): 50 s on 16 vCPUs (AMD EPYC).", "Our DFT code, r²SCAN single point with band energies (10 atoms, 75 k-points, bands at 4 k-points): 13 s on 4 vCPUs (AMD EPYC).", "Our DFT code, r²SCAN DFPT Γ-point phonons, permittivity and Born charges with their ground state (10 atoms, 75 k-points, further k-points of its own for the field's response): 72 s on 16 vCPUs (AMD EPYC).", "pydefect, finite-size charge corrections, 59 runs: 2 to 4 s each on 4 vCPUs, summing to 2.2 min.", "Its runs, timed or not, include those on the perfect crystal, and any on an element, but not those behind its hull of competing phases."]}}